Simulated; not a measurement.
{"formula": "Ca2CoAgN", "space_group": "P4/mmm", "property": "magnetic ground state among collinear orders", "method": {"name": "r²SCAN", "program": "dft", "known_error": "On metals of V to Ni other than oxides and halides in our tests, it told rightly whether a magnet has a net moment or is an antiferromagnet in 82 of 96, made strong magnets' net moments 14% too large on average, and gave moments to 13 of 22 that have no magnetic order. Its competing phases and elements may have used any of our builds. Put on one zero, their energies agreed within 0.13 meV per atom in nine of ten, but about one magnetic run in fifty ended in another state."}, "notes": ["The moments are spins alone, and a site's is that within a sphere whose radius is about 0.4 of its atom's shortest bond.", "Plain r²SCAN's moments in the antiferromagnetic metals that we tested were about right where the measured ones are large, but 1 to 2 μB too high where those are about 2 μB or less. Plain r²SCAN also gives moments, small or large, to many metals that have no magnetic order.", "r²SCAN puts the magnetic metals Cr, Fe and Co too low in energy beside many of their compounds, so this crystal's energy above the hull may be too high."], "caution": "Some of these results are doubtful; see the notes after them.", "structure": {"cell": {"a": 5.062, "c": 3.553}, "sites": [["Ca", "2e", 0, 0.5, 0.5], ["Co", "1a", 0, 0, 0], ["Ag", "1c", 0.5, 0.5, 0], ["N", "1b", 0, 0, 0.5]], "relaxed_in": "r²SCAN", "starting_structure": "a calculated one from the Alexandria database"}, "values": {"magnetic_order": "antiferromagnetic", "kind_of_order_is_decided_in_this_method": true, "net_moment_μB_per_formula_unit": 0.0, "site_moments_μB": {"Co": [1.2, -1.2]}, "list_of_orders": [{"order": "the ground state's order (spins opposed in all of the Co–Co pairs at 3.51 Å and none at 5.06 Å)", "energy_meV_per_magnetic_atom": -99}, {"order": "spins opposed in all of the Co–Co pairs at 3.51 Å and all at 5.06 Å", "energy_meV_per_magnetic_atom": -91}, {"order": "spins opposed in all of the Co–Co pairs at 3.51 Å and 1/4 at 5.06 Å", "energy_meV_per_magnetic_atom": -87}, {"order": "spins opposed in all of the Co–Co pairs at 3.51 Å and half at 5.06 Å", "energy_meV_per_magnetic_atom": -74}, {"order": "no moments", "energy_meV_per_magnetic_atom": 0}]}, "ground_state": {"method": "r²SCAN", "program": "dft", "energy_above_hull_meV_per_atom": 57}, "notes_on_the_results": {"notes": ["By their coarse meshes of k-points, the list's energies can be several meV off.", "Spins are opposed in all of the Co–Co pairs at 3.55 Å and in none at 5.06 Å. The spins form alternating (001) layers, 3.6 Å apart. The pairs that N bridges at over 140° are Co–N–Co at 3.55 Å (180°), all opposed.", "This is the lowest state found from ten collinear starts. The list's distances and energies, per Co, are from rougher runs with fewer k-points, on the structure relaxed from parallel spins. With the two compared states relaxed and with the full k-points, this state lies 116 meV per Co below the state without moments. The list leaves out further states, from −11.0 up."]}}